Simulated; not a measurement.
{"formula": "Na2NiF5", "space_group": "C2/c", "property": "lattice thermal conductivity", "of": {"temperature_K": 600}, "method": {"name": "the phonons' Boltzmann equation with three-phonon, four-phonon and isotope scattering but none by spins, and wave-like tunnelling between branches, on forces from r²SCAN+U", "program": "The DFT code, phono3py 4.13 and FourPhonon 1.3, with our own scripts for the force constants", "known_error": "In our tests near 300 K, some in PBEsol, crystals that were too anharmonic for this method or had imaginary modes came out at 0.3 to 4 times the measured value."}, "notes": ["The crystal is taken as perfectly ordered, and any mixing of its elements on one kind of site, as in a solid solution, would usually lower the conductivity, and greatly if their masses differ widely.", "The forces are those of the antiferromagnetic state that was calculated, at 0 K. Heat that the spins carry is left out, and so is their scattering of phonons. That scattering would lower the lattice's part, above all where the spins are disordered. In our test at 300 K, MnF₂, MnO and MnTe, and NiO and Fe₂O₃ with a U, came out at 0.7 to 1.4 times their measured conductivities, but Cr₂O₃ at 3.4 times.", "An element's sites are numbered in the order in which the structure lists them.", "Wavevectors q are in the reciprocal axes of the conventional cell.", "The remaining notes are on the crystal's structure and ground state.", "In our tests on five chlorides and bromides, the gap in r²SCAN with a U was up to 1.5 eV too narrow. We have tested no fluoride, whose gap may be several eV too narrow.", "r²SCAN+U can choose the wrong magnetic order, or give one to a crystal that really has none."], "caution": "Some of these results are doubtful; see the notes after them.", "values": {"conductivity_W_per_m_K": null}, "structure": {"cell": {"a": 11.472, "b": 5.203, "c": 7.484, "beta": 115.88}, "sites": [["Na", "8f", 0.1391, 0.4914, 0.2717], ["Ni", "4a", 0, 0, 0], ["F", "4e", 0, 0.157, 0.25], ["F", "8f", 0.0724, 0.2961, 0.9692], ["F", "8f", 0.1592, 0.1367, 0.6376]], "relaxed_in": "r²SCAN+U (U = 2.4 eV on Ni)", "starting_structure": "a calculated one from the Alexandria database"}, "ground_state": {"method": "r²SCAN+U", "program": "dft", "energy_above_hull_meV_per_atom": 9, "magnetic_order": "antiferromagnetic"}, "notes_on_the_results": {"notes": ["The conductivity isn't settled, since at 600 K the calculated widths of its phonons are on average 21.8% of their frequencies, counting none as over 100%, and we trust this perturbation theory only up to 8%. Without four-phonon scattering, whose calculated rates are unsure once they are so high, the mean width would be 12.5%. The fitted force constants give no imaginary phonon.", "The solution itself came to 0.91 W/(m K), as a mean over directions. That and the figures below may be far off, and count as no values. In our tests, crystals that were too anharmonic mostly came out at 0.4 to 0.9 times their measured conductivities, but CuI at 4 times. The force constants were fitted to the forces in 86 randomly displaced supercells, with Born charges found by perturbation theory with PBEsol+U, on the crystal as relaxed in that, with a U of 6.2 eV on Ni.", "By direction, the solution came to 0.91 W/(m K) along a, 0.94 along b and 0.92 along c, and its principal values are 0.87, 0.93 and 0.94. The lowest lies 27° from the normal to b and c.", "The heat capacity is 3.15 MJ/(m³ K). In displacements as large as classical thermal motion's, the cubic forces are 29% of the harmonic ones. The strongest bonds set that figure, which says little of a loosely held atom. Over all the modes, most of which carry little heat, the phonons' widths are on average 21.8% of their frequencies, and would be 12.5% without four-phonon scattering. Four-phonon collisions make 38% of the scattering of those that carry the heat.", "Half of the heat is carried by phonons below 49 cm⁻¹, and nine tenths below 281, in a spectrum that reaches 652 and whose widest gap runs from 440 to 539. Half is carried by free paths of over 1.0 nm, in modes that hold 1.0% of the heat capacity. Half is carried by phonons that are faster than 2.1 km/s, and half by those that live longer than 0.43 ps. These medians follow whichever modes still carry the heat, so more scattering can raise them.", "By frequency, in steps of 50 cm⁻¹ from zero, the shares of the heat are 50, 15, 10, 7, 5, 3, 3 and 2%, with 5% above 400. By branch, counted from the lowest at each wavevector, the first 6 carry 13, 39, 7, 4, 2 and 3%, and the other 42 together 33%.", "These are the 8 modes with the largest shares of the heat on this mesh of 378 wavevectors, each with its number of equivalent wavevectors, its frequency, speed and lifetime, and their joint share: branch 2 at q = (0, 0, 1/7), ×2, 15 cm⁻¹, 4.0 km/s, 6.4 ps, 6.4%; branch 2 at q = (0, 1/9, 1/7), ×4, 28 cm⁻¹, 2.9 km/s, 4.6 ps, 4.3%; branch 2 at q = (0, 1/9, 0), ×2, 16 cm⁻¹, 2.1 km/s, 10 ps, 3.0%; branch 2 at q = (1/3, 0, −1/7), ×2, 31 cm⁻¹, 3.3 km/s, 3.0 ps, 2.9%; branch 2 at q = (1/3, 0, 1/7), ×2, 37 cm⁻¹, 4.3 km/s, 2.6 ps, 2.6%; branch 2 at q = (1/3, 1/9, −1/7), ×4, 33 cm⁻¹, 3.0 km/s, 2.0 ps, 2.5%; branch 2 at q = (1/3, 1/9, 0), ×4, 35 cm⁻¹, 2.6 km/s, 2.2 ps, 1.9%; branch 2 at q = (2/3, 0, −1/7), ×2, 41 cm⁻¹, 4.1 km/s, 2.0 ps, 1.7%. The modes nearest Γ also stand for the longer waves that the mesh misses, so their shares, and those of the lowest frequencies, depend on the mesh. The four-phonon rates are sampled at random, so the lifetime and share of a mode that is scattered mostly that way can be far off.", "It would be 26% higher without four-phonon scattering, the same with one isotope of each element, and the same by relaxation times, which treat every collision as resisting the flow. Tunnelling between modes gives 70% of it, or 0.64 W/(m K), which is left out of the shares of the heat above. Our own correction for the longest sound waves, which phono3py's mesh samples poorly, gives 4% of the conductivity. In grains of 100 nm, whose walls scatter every phonon, it is 0.90 W/(m K), or 99% as much. That includes 0.64 W/(m K) of tunnelling, which was calculated again with the walls' scattering added to the modes' widths. Of the heat in those grains, tunnelling aside, half is carried below 55 cm⁻¹ and nine tenths below 298, and the lowest three branches carry 56%. With tunnelling, the conductivity within such a grain is 0.89 W/(m K) along a, 0.93 along b and 0.90 along c. Tunnelling isn't calculated again for the mean values without four-phonon scattering and with one isotope of each element, but is held at 0.64 W/(m K).", "By the fitted force constants, the lowest optical mode at Γ is 50 cm⁻¹, with 84% of its kinetic energy on F (52% on F3 and 26% on F1) and 16% on Na; and the lowest mode of the waves that double the cell, at the zone-boundary point q = (1, 0, 0), is 31 cm⁻¹, moving the atoms mostly along c, with 48% of its kinetic energy on F (19% on F3 and 18% on F2), 30% on Ni and 22% on Na. Under 40 cm⁻¹ the fit can be off by tens of cm⁻¹, and can hide a weak instability. A mode can be low because its atoms are heavy, so these shares needn't show which atom is held most loosely.", "At 600 K its phonons are strongly damped. Heat then also shifts their frequencies, which is left out, and can change the value by a third or more.", "A separate calculation of its harmonic spectrum, by frozen waves, found no imaginary mode at its own wavevectors.", "The remaining notes are on the crystal's structure and ground state.", "The crystal lies 9 meV per atom above another structure of this formula, one built by analogy with a form of Na₂MnF₅, in space group P2_1/c."]}, "run_times": {"this_property": ["Drawing of randomly displaced supercells: 2 s on 4 vCPUs (AMD EPYC).", "r²SCAN+U single point, 90 runs (spin-polarised): from 18 s (48 atoms, 12 k-points) to 3.6 min (80 atoms, 8 k-points) on 16 vCPUs, summing to 1.7 h.", "PBEsol+U single point, 4 runs (16 atoms, spin-polarised): from 12 s (30 k-points, light settings) to 23 s (60 k-points) on 4 vCPUs (Intel Xeon), summing to 69 s.", "PBEsol+U single point (16 atoms, 200 k-points, spin-polarised): 11 s on 16 vCPUs (AMD EPYC).", "PBEsol+U search for the lowest filling of the orbitals, 2 runs (16 atoms, 15 k-points, spin-polarised, light settings): 10 to 17 s each on 4 vCPUs (Intel Xeon).", "PBEsol+U relaxation (16 atoms, 60 k-points, spin-polarised, 6 steps): 10 s on 16 vCPUs (Intel Xeon).", "PBEsol+U single point with band energies, 2 runs (16 atoms, 200 k-points, spin-polarised): 18 s (bands at 35 k-points) and 29 s (bands at 152 k-points) on 16 vCPUs (Intel Xeon).", "PBEsol+U DFPT permittivity and Born charges with their ground state (16 atoms, 72 k-points, further k-points of its own for the field's response, spin-polarised): 34 s on 16 vCPUs (AMD EPYC).", "phono3py and FourPhonon, phonon Boltzmann transport with three-phonon scattering and randomly sampled four-phonon processes, after a fit of force constants to given forces (16 atoms, 378 three-phonon q-points): 4.7 min on 16 vCPUs (AMD EPYC).", "Together these used 30 vCPU-hours."]}}